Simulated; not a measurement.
{"formula": "CuTi2O5", "space_group": "C2/c", "property": "effective masses", "method": {"name": "r²SCAN without spin–orbit coupling or phonons, as the bare bands' conductivity masses, averaged over each edge's carriers at 300 K", "program": "The DFT code and BoltzTraP2 26.3.1", "known_error": "We have no test on magnets or on bands as narrow as its electrons' and holes', whose masses depend strongly on the functional, and whose real carriers often hop as small polarons."}, "notes": ["A carrier's mass is the harmonic mean over directions.", "The distance to the next band is the least at one k-point, among the states within 0.1 eV of the edge.", "The moments are held in their order, which a real crystal may have lost at 300 K. Another order, even of nearly the same energy, can halve or double a heavy mass.", "Coordinates of k are in the reciprocal axes of the conventional cell.", "The remaining notes are on the crystal's structure and ground state.", "r²SCAN can choose the wrong magnetic order, or give one to a crystal that really has none."], "caution": "Some of these results are doubtful; see the notes after them.", "values": {"electron_mass_mₑ": 7.0, "electron_masses_by_direction_mₑ": {"along b": 4.2, "at 10° from c": 6.5, "at 10° from the normal to the bc plane": 27}, "electron_density_of_states_mass_mₑ": 11, "effective_density_of_conduction_states_at_300_K_per_cm3": 9.3e+20, "conduction_bottom_at": "near k = (0.61, 0.13, −0.4)", "distance_to_the_next_conduction_band_of_its_spin_eV": 0.89, "hole_mass_mₑ": 3.6, "hole_masses_by_direction_mₑ": {"along b": 2.3, "at 4° from the normal to the bc plane": 3.4, "at 4° from c": 9.8}, "hole_density_of_states_mass_mₑ": 3.4, "effective_density_of_valence_states_at_300_K_per_cm3": 1.6e+20, "valence_top_at": "zone-boundary point k = (1, 0, 0)", "distance_to_the_next_valence_band_of_its_spin_eV": 0.44}, "structure": {"cell": {"a": 10.353, "b": 4.993, "c": 6.898, "beta": 108.91}, "sites": [["Cu", "4a", 0, 0, 0], ["Ti", "8f", 0.1349, 0.4805, 0.2239], ["O", "4e", 0, 0.1934, 0.25], ["O", "8f", 0.0813, 0.3493, 0.9429], ["O", "8f", 0.206, 0.1915, 0.6669]], "relaxed_in": "r²SCAN", "starting_structure": "a calculated one from the Open Quantum Materials Database"}, "ground_state": {"method": "r²SCAN", "program": "dft", "energy_above_hull_meV_per_atom": 62, "magnetic_order": "antiferromagnetic"}, "notes_on_the_results": {"notes": ["The conduction band comes within 0.02 eV of its bottom at a point near k = (0.57, 0.14, −0.4) too.", "The gap of these bands, 1.03 eV, is well under HSE06's, 3.47, but HSE06 can overstate the gaps of such compounds, so either may be the nearer.", "The remaining notes are on the crystal's structure and ground state.", "Without a U, the gap in r²SCAN of a compound with moments on an open d shell can be several times too narrow."]}, "run_times": {"this_property": ["r²SCAN single point with band energies, 5 runs (16 atoms, 240 k-points, spin-polarised): from 16 s (bands at 1 k-point) to 34 s (bands at 320 k-points) on 16 vCPUs (AMD EPYC), summing to 2.4 min.", "BoltzTraP2, band interpolation and Boltzmann transport (16 atoms, 4 bands, 452 irreducible k-points): 6 s on 4 vCPUs (Intel Xeon).", "Together these used 38 vCPU-minutes."]}}